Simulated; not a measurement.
{"formula": "CdReO4Br", "space_group": "C2/m", "property": "effective masses", "method": {"name": "r²SCAN without spin–orbit coupling or phonons, as the bare bands' conductivity masses, averaged over each edge's carriers at 300 K", "program": "The DFT code and BoltzTraP2 26.3.1"}, "notes": ["A carrier's mass is the harmonic mean over directions.", "The distance to the next band is the least at one k-point, among the states within 0.1 eV of the edge.", "Spin–orbit coupling on its heavy atoms can change the masses markedly.", "Values are capped at 50 mₑ. A heavier mass is only rough, and the interpolation's noise can make it far too light.", "Coordinates of k are in the reciprocal axes of the conventional cell.", "The remaining notes are on the crystal's structure and ground state.", "The gap in r²SCAN is typically 20 to 30% too narrow, by our tests."], "caution": "Some of these results are doubtful; see the notes after them.", "values": {"electron_mass_mₑ": 4.7, "electron_masses_by_direction_mₑ": {"along b": 2.4, "at 6° from c": 6.0, "at 6° from the normal to the bc plane": 16}, "electron_density_of_states_mass_mₑ": 6.3, "effective_density_of_conduction_states_at_300_K_per_cm3": 4e+20, "conduction_bottom_at": "near k = (0.57, 0, −0.55)", "distance_to_the_next_conduction_band_eV": 0.11, "hole_mass_mₑ": 3.6, "hole_masses_by_direction_mₑ": {"along b": 1.5, "along a": 5.8, "normal to the ab plane": "over 50"}, "hole_density_of_states_mass_mₑ": 5.5, "effective_density_of_valence_states_at_300_K_per_cm3": 3.2e+20, "valence_top_at": "zone-boundary point k = (1, 0, −0.5)", "distance_to_the_next_valence_band_eV": 0.29}, "structure": {"cell": {"a": 9.424, "b": 7.355, "c": 9.761, "beta": 117.16}, "sites": [["Cd", "4i", 0.0402, 0, 0.2021], ["Re", "4i", 0.2942, 0, 0.6553], ["O", "4i", 0.122, 0, 0.6768], ["O", "4i", 0.2431, 0, 0.4611], ["O", "8j", 0.0933, 0.3093, 0.2601], ["Br", "4i", 0.2258, 0, 0.0638]], "relaxed_in": "r²SCAN", "starting_structure": "a calculated one from the Alexandria database"}, "ground_state": {"method": "r²SCAN", "program": "dft", "energy_above_hull_meV_per_atom": 10, "magnetic_order": "none"}, "notes_on_the_results": {"notes": ["Holes, whose edge lies at the zone-boundary point k = (1, 0, −0.5): 1.49 mₑ along b, 5.81 along a and 3200 normal to the ab plane, with a harmonic mean of 3.56. Their density-of-states mass, with all bands and valleys, is 5.47 mₑ. At the edge's own wavevector, the next band lies 0.39 eV lower. Among the states within 0.1 eV of the edge, that vertical distance falls to about 0.29 eV."], "on_the_method": {"known_error": "We have no test on bands as narrow as its electrons' and holes', whose masses depend strongly on the functional, and whose real carriers often hop as small polarons."}}, "run_times": {"this_property": ["r²SCAN single point with band energies, 4 runs (14 atoms, 36 k-points): from 14 s (bands at 55 k-points) to 23 s (bands at 288 k-points) on 16 vCPUs (Intel Xeon), summing to 78 s.", "r²SCAN single point with band energies (14 atoms, 36 k-points, bands at 1 k-point): 6 s on 4 vCPUs (Intel Xeon).", "BoltzTraP2, band interpolation and Boltzmann transport (14 atoms, 6 bands, 307 irreducible k-points): 4 s on 4 vCPUs (AMD EPYC).", "Together these used 21 vCPU-minutes."]}}